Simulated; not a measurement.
{"formula": "Sr2ScTeO6", "space_group": "R-3", "property": "plasma frequency and Fermi velocity", "method": {"name": "r²SCAN", "program": "The DFT code and BoltzTraP2 26.3.1", "known_error": "In our tests on 28 metals, its plasma frequencies missed the measured ones by 13% in the median and were mostly too high, most of all in the magnets Fe and FeSn, at 1.7 and 2.6 times the measured."}, "notes": ["BoltzTraP2 interpolated the bands from 294 irreducible k-points. The sums over the Fermi surface are at 300 K, without spin–orbit coupling. The plasma frequency is Drude's, unscreened. All electrons are taken to have one mean free path λ, which isn't calculated. Correlations that make electrons heavier are left out."], "caution": "The crystal's structure or ground state is in some doubt; see the notes after the results.", "values": {"plasma_frequency_eV": 2.35, "rms_fermi_velocity_1e5_m_per_s": 3.07, "resistivity_times_mean_free_path_1e-16_ohm_m2": 27.8, "lowest_plasma_frequency_eV": 2.31, "highest_plasma_frequency_eV": 2.37, "resistivity_times_mean_free_path_along_best_axis_1e-16_ohm_m2": 27.7, "resistivity_times_mean_free_path_along_worst_axis_1e-16_ohm_m2": 28.2}, "structure": {"cell": {"a": 5.79, "c": 13.997}, "sites": [["Sr", "6c", 0, 0, 0.2504], ["Sc", "3a", 0, 0, 0], ["Te", "3b", 0, 0, 0.5], ["O", "18f", 0.0048, 0.441, 0.2493]], "relaxed_in": "r²SCAN", "starting_structure": "a calculated one from the Alexandria database"}, "ground_state": {"method": "r²SCAN", "program": "dft", "energy_above_hull_meV_per_atom": 115, "magnetic_order": "none", "kind_of_order_is_decided_in_this_method": false}, "notes_on_the_results": {"notes": ["The plasma frequency is 2.37 eV in the ab plane and 2.31 along c, with a root mean square of 2.35. On their own k-mesh, these sums have 0.30 states per eV and atom at the Fermi level.", "The resistivity times λ is 27.7 × 10⁻¹⁶ Ω m² in the ab plane and 28.2 along c, with a harmonic mean of 27.8.", "The remaining notes are on the crystal's structure and ground state.", "The magnetic order is undecided, since the lowest states are too close to rank with confidence.", "By the formula's charges, its Te has a partly filled s shell, so in the real crystal those ions may split into two valences and open a gap. In our tests BaBiO₃, SrBiO₃ and BiO₂ were metals with one Bi site, but had gaps in lower forms with two."]}, "run_times": {"this_property": ["r²SCAN single point with band energies, 3 runs (10 atoms, 7×7×7 k-mesh): from 6 s (bands at 90 k-points) to 8 s (bands at 294 k-points) on 16 vCPUs (AMD EPYC), summing to 20 s.", "BoltzTraP2, band interpolation and Boltzmann transport, 2 runs (10 atoms, 1 band): 2 s (90 irreducible k-points) and 2 s (294 irreducible k-points) on 4 vCPUs (Intel Xeon).", "Together these used 5.6 vCPU-minutes."]}}